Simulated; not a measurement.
{"formula": "Sb1.25Rh0.75Te3", "space_group": "R-3m", "property": "random alloy", "of": {"alloy": "(Sb1-xRhx)2Te3", "x": 0.375}, "method": {"name": "r²SCAN+rVV10 on a special quasirandom cell of 60 atoms, at 0 K and without the entropy of mixing", "program": "The DFT code, and icet 4.0 for the arrangement", "known_error": "We have no test on such alloys, and in our tests on eight alloys of two metals, the mixing energy missed the measured or fitted one by 17 meV per atom on average, and by 48 in Cu–Au."}, "notes": ["The distances are means over each shared site's 6 nearest atoms.", "The formation energy is relative to fcc Rh, rhombohedral Sb and trigonal Te."], "structure": {"cell": {"a": 4.119, "c": 29.715}, "sites": [[{"Sb": 0.625, "Rh": 0.375}, "6c", 0, 0, 0.3955], ["Te", "3a", 0, 0, 0], ["Te", "6c", 0, 0, 0.2197]], "relaxed_in": "r²SCAN+rVV10", "starting_structure": "one between the relaxed Sb2Te3 and Rh2Te3, both begun in the structure of Sb2Te3, which is a measured one from the Crystallography Open Database"}, "values": {"mixing_energy_meV_per_atom": -1.7, "interaction_parameter_eV_per_shared_site": -0.018, "formation_energy_eV_per_atom": -0.198, "density_g_per_cm3": 6.99, "volume_Å3_per_atom": 29.11, "volume_above_vegards_law_percent": 1.4, "mean_nearest_neighbour_distances_Å": {"Sb–Te": 3.06, "Rh–Te": 2.72}}, "ground_state": {"method": "r²SCAN+rVV10", "program": "dft", "energy_above_hull_meV_per_atom": 101}, "notes_on_the_results": {"notes": ["The cell has no gap in r²SCAN+rVV10, so HSE06 wasn't run.", "By a learned potential, Rh2Te3 would distort in this structure and gain 13 meV per atom. Its energy and volume leave that out, while the alloy's cell was free to distort, so the mixing energy may be too low, and the departure from Vegard's law may be the distortion's.", "Among measured and predicted phases the hull is of another form of Sb2Te3 (R-3m), Rh3Te8 (R-3) and RhSbTe (P2_13), and lies 103 meV per atom below the end members in this structure, from which the mixing energy is taken.", "The mixing energy takes the end members on their usual meshes, and would be −1.2 meV per atom with them on the cell's own k-points. In our tests on small cells of metals, the k-points left errors of up to 4 meV per atom in the mixing energy.", "Neither end member was found to have moments, and the cell was calculated without spin. Another cell, which was started with parallel spins on Rh, gave a mixing energy of −1.7 meV per atom, at x = 0.375.", "The structure is the supercell's average, in Sb2Te3's symmetry, and the atoms lie up to 0.48 Å from its sites. A learned potential took the relaxation's first steps, and DFT finished it."]}, "run_times": {"this_property": ["r²SCAN+rVV10 single point, 5 runs (5 atoms): from 3 s (100 k-points) to 15 s (100 k-points, spin-polarised, light settings) on 4 vCPUs (Intel Xeon), summing to 41 s.", "r²SCAN+rVV10 relaxation, 4 runs (5 atoms): from 5 s (64 k-points, 5 steps) to 18 s (121 k-points, 7 steps) on 4 vCPUs (Intel Xeon), summing to 45 s.", "r²SCAN+rVV10 relaxation (5 atoms, 338 k-points, 6 steps): 7 s on 16 vCPUs (Intel Xeon).", "r²SCAN+rVV10 single point with band energies (5 atoms, 169 k-points, bands at 88 k-points): 7 s on 16 vCPUs (Intel Xeon).", "r²SCAN+rVV10 single point with band energies, 2 runs (5 atoms, 169 k-points): 4 s (bands at 22 k-points) and 5 s (bands at 23 k-points) on 4 vCPUs.", "r²SCAN+rVV10+SOC single point with band energies (5 atoms, 100 k-points, bands at 9 k-points): 5 s on 16 vCPUs (Intel Xeon).", "r²SCAN+rVV10+SOC single point with band energies (5 atoms, 100 k-points, with a search for the band edges over many further k-points): 4 s on one H100 GPU.", "The learned potential PET-MAD, first guess at the structure, which DFT may not use (5 atoms): 12 s on 4 vCPUs (AMD EPYC).", "r²SCAN+rVV10 single point, 10 runs (5 atoms): from 6 s (100 k-points, spin-polarised) to 26 s (768 k-points) on 4 vCPUs (AMD EPYC), summing to 1.9 min.", "r²SCAN+rVV10 single point, 6 runs: from 6 s (10 atoms, 196 k-points, spin-polarised, light settings) to 4.4 min (60 atoms, 64 k-points) on 16 vCPUs (AMD EPYC), summing to 8.4 min.", "r²SCAN+rVV10 relaxation, 6 runs: from 11 s (5 atoms, 1,024 k-points, 6 steps) to 8.1 min (60 atoms, 36 k-points, spin-polarised, 6 steps) on 16 vCPUs (AMD EPYC), summing to 21 min.", "r²SCAN+rVV10 relaxation, 3 runs (5 atoms): from 11 s (144 k-points, 6 steps) to 27 s (100 k-points, spin-polarised, 11 steps) on 4 vCPUs (AMD EPYC), summing to 64 s.", "r²SCAN+rVV10 single point with band energies (5 atoms, 512 k-points, bands at 276 k-points): 7 s on 16 vCPUs (AMD EPYC).", "The learned potential PET-OMat, relaxations of the shaken end members, with the choice of their supercell (60 atoms): 75 s on 4 vCPUs (AMD EPYC).", "icet and the learned potential PET-OMat, search for a special quasirandom structure, and its relaxation to start DFT from (60 atoms): 54 s on 4 vCPUs (AMD EPYC).", "r²SCAN+rVV10 relaxation, unconverged, 2 runs (60 atoms, 36 k-points, 6 steps): 4.8 min and 13 min (spin-polarised) on 16 vCPUs (AMD EPYC).", "Together these used 13 vCPU-hours and 4 s of an H100.", "Of these, the runs added for a random alloy's supercell (methods run: r²SCAN+rVV10, a learned potential) used 13 vCPU-hours.", "A calculation may also rest on runs that weren't added for it.", "Its runs, timed or not, include those on its pure end members."]}}